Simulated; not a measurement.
{"formula": "BaMgPdGa2", "space_group": "Imm2", "property": "Bader charges", "method": {"name": "r²SCAN, with Bader's analysis of the density", "program": "our DFT code", "known_error": "In our tests on over 100 crystals, our DFT code's and VASP's mean charges of an element differed by 0.01 e in the median, and by about 0.3 e at most, in perchlorates, where our DFT code's match a calculation with all the electrons."}, "notes": ["Sites are numbered by element in the order of the structure's list, and are given only where an element's atoms differ by 0.05 e or more.", "A Bader charge is not an oxidation state: in a salt it's usually smaller, and in an alloy it also counts how the atoms share the space.", "Our own script averages the atoms' charges, and gives any maximum of the density on a bond between two like atoms of a non-metal or metalloid to those atoms.", "Electrons between the atoms, as in an electride, count as an atom's unless the density has a maximum there."], "values": {"mean_charges_e": {"Ba": 1.21, "Mg": 1.44, "Pd": -1.36, "Ga": -0.65}, "charges_of_unlike_sites_e": {"Ga1": -0.97, "Ga2": -0.32}, "mean_basin_volumes_Å3": {"Ba": 26.5, "Mg": 7.8, "Pd": 29.5, "Ga": 25.2}}, "structure": {"cell": {"a": 4.469, "b": 4.59, "c": 11.146}, "sites": [["Ba", "2a", 0, 0, 0], ["Mg", "2b", 0, 0.5, 0.2501], ["Pd", "2a", 0, 0, 0.6214], ["Ga", "2a", 0, 0, 0.3868], ["Ga", "2b", 0, 0.5, 0.7481]], "relaxed_in": "r²SCAN", "starting_structure": "a calculated one from the Alexandria database"}, "ground_state": {"method": "r²SCAN", "program": "our DFT code", "energy_above_hull_meV_per_atom": 91, "magnetic_order": "none"}, "run_times": {"this_property": ["Our DFT code, r²SCAN single point with Bader charges (5 atoms, 864 k-points): 56 s on 4 vCPUs (Intel Xeon)."]}}